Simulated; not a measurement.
{"property": "migration barrier, by several methods", "host": "AlN", "host_structure": "wurtzite", "defect": "interstitial Mn", "charge": 2, "unpaired_electrons": 5, "definition": "The highest point of the lowest path that was found on which the guest can travel without end in at least one direction, counted from the defect's lowest form (a form is a relaxed local minimum), at a fixed charge and spin. As for diffusion in equilibrium, the path needn't pass through that form, though a guest that starts there has to get out of it first. The guest may take a host atom's site while that atom stays beside it (within 3.3 Å for the lowest form, unless the path has a lower one, and about 4.7 Å on the way, or 0.3 Å more in the larger cell). It leaves out the energy to form the defect, and any trapping at others. That path is r²SCAN's, for travel within the (0 0 1) plane. A rough first look in r²SCAN tried the charges +3, +2, +1 and 0. This one was taken as the lowest of those over part of the gap. It needn't be the stable one at a given Fermi level.", "in_every_method": "The structures are r²SCAN's, in fixed supercells on the host's r²SCAN lattice, and the other methods' values are at those. A method shares the doubts of those that it builds on. There is no zero-point, thermal or spin–orbit term, and the two functionals have no added dispersion term. The number of unpaired electrons is held. A charged cell has a uniform background, and no correction, which would nearly cancel in a barrier.", "check_against_measurements": "Only the two functionals were set against measurements of anything like this defect. The search can miss a lower form or path, which no later method would mend, and a measured barrier can include trapping or be along a harder direction.", "methods": [{"method": "r²SCAN", "program": "dft", "how": "Plane-wave PAW DFT, on the host's r²SCAN lattice, with the supercell fixed and all atoms free. Forms were relaxed from many starts and joined by climbing-image elastic bands, in r²SCAN at 420 eV, in 96 sites with one mean-value k-point. The search then went on from its low forms and hops in 300 sites with the Γ point. In all it took 283 relaxations and 216 bands in r²SCAN. r²SCAN's barrier is from single points on the deciding structures, at 520 eV with one mean-value k-point. Those runs were made earlier, and aren't among the times below.", "known_error": "It missed 10 loosely measured barriers of interstitials, most in nitrides, by 0.43 eV on average (at worst 1.15 too low).", "barrier_eV": 1.24}, {"method": "HSE06", "program": "dft", "how": "r²SCAN's value, plus the change from r²SCAN to HSE06 in self-consistent single points, in 96 sites at 520 eV with one mean-value k-point.", "known_error": "With its own structures it did about as well as r²SCAN on those.", "doubts": ["Some of these results are doubtful; see the notes after them."], "barrier_eV": 1.27, "notes_on_the_results": {"doubts": ["r²SCAN's value in the smaller cell, where this and the later corrections are taken, differs from the larger cell's by 0.20 eV."]}}, {"method": "RPA+ on r²SCAN's orbitals", "program": "dft", "how": "r²SCAN's value, plus the change from r²SCAN to exact exchange with random-phase correlation and a local short-range correction, evaluated once on r²SCAN's orbitals. That is for the whole cell of 96 sites at 500 eV, without the cores' correlation, at the one k-point (½, ½, 0).", "known_error": "It wasn't checked on this sort of defect, and was no nearer than r²SCAN to other guests' measured barriers. Another k-point moved its change by up to 0.24 eV in a test with a small gap, and by 0.03 or less in four others.", "barrier_eV": 1.31, "each_run_with_its_scf": ["11.1 minutes on 32 vCPUs, with 22 GiB", "12.8 minutes on 32 vCPUs, with 22 GiB"]}, {"method": "RPA+ on HSE06's orbitals", "program": "dft", "how": "HSE06's value, plus the change from HSE06 to exact exchange with random-phase correlation and a local short-range correction, evaluated once on HSE06's orbitals. That is for the whole cell of 96 sites at 500 eV, without the cores' correlation, at the one k-point (½, ½, 0).", "known_error": "It wasn't checked on this sort of defect, and was no nearer than r²SCAN to other guests' measured barriers. Other k-points moved its change by up to 0.05 eV in five hops in Si and Ge.", "barrier_eV": 1.33, "each_run_with_its_scf": ["17.0 minutes on 32 vCPUs, with 34 GiB", "18.8 minutes on 32 vCPUs, with 34 GiB"]}, {"method": "CCSD(T) embedded in RPA+", "program": "dft", "how": "The value in RPA+ on HSE06's orbitals, plus the change when coupled cluster with singles, doubles and perturbative triples replaces it for 29 electrons on and around 1 Mn and 2 N, in the same cell and at the same k-point. It keeps about 8 to 11 virtual natural orbitals for each occupied one, with an MP2 correction for more. The rest of the crystal stays in RPA+.", "known_error": "It wasn't checked on this sort of defect, and was no nearer than r²SCAN to other guests' measured barriers. A larger region or more virtual orbitals moved it by up to 0.03 eV in five simple closed-shell hops.", "doubts": ["Some of these results are doubtful; see the notes after them."], "barrier_eV": 1.37, "each_run_with_its_scf_and_rpa": ["26.5 minutes on 32 vCPUs, with 41 GiB", "32.6 minutes on 32 vCPUs, with 41 GiB"], "notes_on_the_results": {"doubts": ["The program warned of embedding_open_shell_cut, as given below."]}}], "warnings_in_those_runs": {"correlation_precision": "With these settings, the correlated method runs partly below double precision.", "embedding_open_shell_cut": "Energy differences, such as spin gaps, can be wrong by several tenths of an eV."}, "structures": {"about": "r²SCAN's places in the smaller cell, in Å, of the atoms near the change, at the minimum and then at the saddle, where like atoms are paired by nearness. The saddle needn't lie beside the minimum, so the arrows needn't show a single hop, and an atom's periodic image may be nearer to the guest than the place that is shown. A star marks CCSD(T)'s region.", "unit_cell_ang": [[3.107, 0.0, 0.0], [-1.553, 2.69, 0.0], [0.0, 0.0, 4.978]], "supercell_ang": [[0.0, 0.0, 9.957], [0.0, 10.762, 0.0], [-9.32, 5.381, 0.0]], "atoms": ["Mn* 0.00 0.00 0.00 → -1.15 0.02 -0.02", "N* -1.14 0.66 1.39 → -1.15 0.64 1.72", "N* -1.10 -1.13 -1.57 → -1.15 -1.11 -1.65", "N 0.43 1.52 -1.57 → 0.43 1.57 -1.64", "N 1.90 0.67 0.95 → 1.93 0.68 0.98", "N 0.37 -1.98 0.95 → 0.35 -1.99 0.98", "Al -1.26 0.73 -1.88 → -1.15 0.79 -2.13", "Al -1.24 -1.20 1.78 → -1.15 -1.33 1.93", "Al 2.10 0.69 -1.02 → 1.95 0.67 -0.93", "Al 0.45 -2.16 -1.02 → 0.43 -2.06 -0.96", "Al 0.42 1.67 1.78 → 0.48 1.61 1.73", "N -2.70 -2.03 1.00 → -2.65 -1.99 0.98", "N 1.97 -1.14 -1.51 → 1.96 -1.13 -1.49", "N -2.80 1.61 -1.63 → -2.72 1.57 -1.64", "Al -2.68 -2.02 -0.90 → -2.72 -2.06 -0.96", "Al 1.99 -1.15 1.59 → 1.95 -1.12 1.56", "Al -2.72 1.57 1.64 → -2.77 1.61 1.73", "Al -4.26 0.67 -0.92 → -4.25 0.67 -0.93"]}, "run_times": ["r²SCAN single point, in the DFT code, 2 runs (97 atoms): 10 s each on 16 vCPUs (AMD EPYC).", "HSE06 single point, in the DFT code, 2 runs (97 atoms): 57 s each on 16 vCPUs (AMD EPYC).", "RPA+ single point on r²SCAN's orbitals, in the DFT code, 2 runs (97 atoms): 669 to 767 s each on 32 vCPUs (AMD EPYC).", "RPA+ single point on HSE06's orbitals, in the DFT code, 2 runs (97 atoms): 1,019 to 1,130 s each on 32 vCPUs (AMD EPYC).", "CCSD(T) within RPA+ single point on HSE06's orbitals, in the DFT code, 2 runs (97 atoms): 1,592 to 1,957 s each on 32 vCPUs (AMD EPYC)."]}